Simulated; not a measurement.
{"formula": "Ca2Pd5Al2Sn", "space_group": "P4/mbm", "property": "Bader charges", "method": {"name": "r²SCAN, with Bader's analysis of the density", "program": "our DFT code", "known_error": "In our tests on over 100 crystals, our DFT code's and VASP's mean charges of an element differed by 0.01 e in the median, and by about 0.3 e at most, in perchlorates, where our DFT code's match a calculation with all the electrons."}, "notes": ["Sites are numbered by element in the order of the structure's list, and are given only where an element's atoms differ by 0.05 e or more.", "A Bader charge is not an oxidation state: in a salt it's usually smaller, and in an alloy it also counts how the atoms share the space.", "Our own script averages the atoms' charges, and gives any maximum of the density on a bond between two like atoms of a non-metal or metalloid to those atoms.", "Electrons between the atoms, as in an electride, count as an atom's unless the density has a maximum there.", "The values leave out spin–orbit coupling."], "structure": {"cell": {"a": 10.191, "c": 3.521}, "sites": [["Ca", "4g", 0.178, 0.678, 0], ["Pd", "2c", 0, 0.5, 0.5], ["Pd", "8j", 0.0617, 0.2115, 0.5], ["Al", "4g", 0.3801, 0.8801, 0], ["Sn", "2a", 0, 0, 0]], "relaxed_in": "r²SCAN", "starting_structure": "a calculated one from the Alexandria database"}, "values": {"mean_charges_e": {"Ca": 1.39, "Pd": -1.28, "Al": 1.64, "Sn": 0.34}, "charges_of_unlike_sites_e": {"Pd1": -1.77, "Pd2": -1.16}, "mean_basin_volumes_Å3": {"Ca": 13.2, "Pd": 24.0, "Al": 7.7, "Sn": 20.8}}, "ground_state": {"method": "r²SCAN", "program": "our DFT code", "energy_above_hull_meV_per_atom": 103, "magnetic_order": "none"}, "run_times": {"this_property": ["Our DFT code, r²SCAN single point with Bader charges (20 atoms, 252 k-points): 48 s on 16 vCPUs (Intel Xeon)."]}}